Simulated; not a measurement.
{"formula": "BaYCuTe2Se", "space_group": "Cmcm", "property": "point defect", "of": {"defect": "Nd on Y's site"}, "method": {"name": "HSE06 supercell at one k-point, with the atoms held where r²SCAN+rVV10 left them after a search in PBEsol, and corrected for its size, with the 4f electrons of Nd held in the core, as many as Nd³⁺ has", "program": "VASP 6.6.1, with our DFT code for the band gap and the permittivities, and pydefect 0.10.1 for the correction", "known_error": "This sort of defect wasn't checked systematically, but donors' levels deeper than 0.1 eV were 0.3 eV from measured ones on average, and anion vacancies' 0.5 eV; any level at which the 4f shell of Nd gains or loses an electron is missing, and so is any charge that needs one."}, "notes": ["Charges from +2 to −2 were calculated, in a supercell of 48 atoms whose images lie 9.8 Å apart. There, at one mean-value k-point, away from Γ, VASP relaxed 15 defect structures with PBEsol, and then, with r²SCAN+rVV10, the best at each charge that the defect held. A relaxation stops, often at its first step in the second functional, once it is predicted to gain under 4 meV more in the first or 8 meV in the second, and that gain is counted. One that runs out of steps may have up to 50 meV left. The size correction (after Kumagai and Oba) uses a static permittivity of 13.5 to 15.3 by axis.", "The 4f electrons of Nd are held in the core, so any band edge, level or trapping that they would bring is left out.", "An electron that might trap itself beside it wasn't sought. Only the nearest neighbours are listed, so longer bonds may be left out.", "The remaining notes are on the crystal's structure and ground state.", "r²SCAN+rVV10 puts Cu's and Ag's filled d levels too high, so such a compound's gap is typically 0.6 to 1.1 eV too narrow, and can close.", "With spin–orbit coupling a gap in r²SCAN+rVV10 is usually too narrow, so it needn't be nearer the real one than the gap without."], "structure": {"cell": {"a": 4.327, "b": 14.663, "c": 10.849}, "sites": [["Ba", "4c", 0, 0.2693, 0.25], ["Y", "4a", 0, 0, 0], ["Cu", "4c", 0, 0.5293, 0.25], ["Te", "8f", 0, 0.3595, 0.5609], ["Se", "4c", 0, 0.9383, 0.25]], "relaxed_in": "r²SCAN+rVV10", "starting_structure": "a calculated one from the Open Quantum Materials Database"}, "values": {"host_band_gap_eV": 1.27, "stable_charges": [0], "transition_levels": []}, "ground_state": {"method": "r²SCAN+rVV10", "program": "our DFT code", "energy_above_hull_meV_per_atom": 0, "magnetic_order": "none"}, "notes_on_the_results": {"notes": ["VASP then ran HSE06 on one of the defect's structures and on the perfect cell, with the atoms held. Those are the states that were stable in r²SCAN or might become so, and the hybrid hasn't tested any other charge. The valence-band top is the perfect cell's highest level, moved by r²SCAN's step from its k-point to the true top, and the gap of 1.3 eV is HSE06's by our DFT code. These values leave out spin–orbit coupling, which narrows the ground state's gap by 0.14 eV.", "The defect is neutral at every Fermi level, with no level found in the gap. No positive state was found to be stable in the gap. No negative state was found to be stable in the gap.", "Counting from the valence-band top, the study from r²SCAN+rVV10's energies, in the same gap, has no level in the gap.", "At a charge of 0, it has 2 Se at 2.92 Å, 4 Te at 3.12 Å and 4 Cu at 3.49 Å, where Y had 2 Se at 2.86 Å, 4 Te at 3.06 Å and 4 Cu at 3.50 Å."]}, "run_times": {"this_property": ["Our DFT code, r²SCAN single point, 2 runs (12 atoms): 13 s (48 k-points) and 18 s (120 k-points) on 4 vCPUs (AMD EPYC).", "Our DFT code, r²SCAN single point with band energies (12 atoms, 80 k-points, bands at 71 k-points): 13 s on 16 vCPUs (AMD EPYC).", "Our DFT code, r²SCAN single point with band energies (12 atoms, 80 k-points, bands at 15 k-points): 19 s on 4 vCPUs (AMD EPYC).", "Our DFT code, HSE06 single point with band energies (12 atoms, 60 k-points, bands at 2 k-points): 3.5 min on 16 vCPUs (Intel Xeon).", "Our DFT code, HSE06 single point (12 atoms, 60 k-points): 2.0 min on 16 vCPUs (Intel Xeon).", "Our DFT code, r²SCAN single point with band energies (12 atoms, 81 k-points, bands at 4 k-points): 17 s on 4 vCPUs (Intel Xeon).", "Our DFT code, r²SCAN DFPT Γ-point phonons, permittivity and Born charges with their ground state (12 atoms, 80 k-points, 240-point k-mesh for the density and further k-points of its own for the field's response): 2.9 min on 16 vCPUs (Intel Xeon).", "pydefect, finite-size charge corrections, 13 runs: 2 to 4 s each on 4 vCPUs (AMD EPYC), summing to 30 s.", "Its runs, timed or not, include those on the perfect crystal, and the semilocal search for the defect's structures."]}}